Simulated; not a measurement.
{"formula": "K2AsH", "space_group": "Cmcm", "property": "spin–orbit splittings at the band edges", "method": {"name": "r²SCAN with spin–orbit coupling", "program": "dft", "known_error": "In our tests on 11 semiconductors with no atom heavier than tellurium, r²SCAN's split-off energies were typically 5% under the measured ones (in Carrier and Wei, arXiv:cond-mat/0403409), while its gaps are usually too narrow, and its spin splittings have had only one test against measurement (Sakano et al., arXiv:1205.3005)."}, "notes": ["The bands, and so the gap, were made self-consistent with spin–orbit coupling, with no atom moved.", "The crystal has an inversion, which with time reversal keeps every level twofold, so no band's spins are split.", "Coordinates of k are in the reciprocal axes of the conventional cell.", "The remaining notes are on the crystal's structure and ground state.", "The gap in r²SCAN+rVV10 is typically 20 to 30% too narrow, by our tests."], "values": {"r²SCAN_gap_without_the_coupling_eV": 1.52, "r²SCAN_gap_with_the_coupling_eV": 1.52, "valence_top_at": "zone-boundary point k = (1, 0, 0)", "conduction_bottom_at": "Γ", "valence_spin_splitting_meV": 0, "valence_spin_splitting_coefficient_α_eV_Å": 0, "conduction_spin_splitting_meV": 0, "conduction_spin_splitting_coefficient_α_eV_Å": 0}, "structure": {"cell": {"a": 8.081, "b": 7.527, "c": 8.075}, "sites": [["K", "8e", 0.2485, 0, 0], ["As", "4c", 0, 0.255, 0.25], ["H", "4c", 0, 0.0501, 0.25]], "relaxed_in": "r²SCAN+rVV10", "starting_structure": "a calculated one from the Alexandria database"}, "ground_state": {"method": "r²SCAN+rVV10", "program": "dft", "energy_above_hull_meV_per_atom": 0, "magnetic_order": "none"}, "notes_on_the_results": {"notes": ["Without the coupling, the valence edge at the zone-boundary point k = (1, 0, 0) has three levels within 135 meV. With it, the second pair of levels there lies 76 meV lower than the first, and the third 199 meV lower. The closest fit to one threefold level has a split-off energy of 134 meV. That doesn't count as a value, since the fit misses one of the levels by 18 meV.", "Without the coupling, the conduction edge isn't a threefold level that lies clear of the other bands, so it gets no split-off energy."]}, "run_times": {"this_property": ["r²SCAN single point, 2 runs (8 atoms): 4 s (32 k-points) and 11 s (150 k-points) on 4 vCPUs (AMD EPYC).", "r²SCAN single point with band energies, 2 runs (8 atoms, 32 k-points): 5 s (bands at 17 k-points) and 8 s (bands at 69 k-points) on 4 vCPUs (AMD EPYC).", "r²SCAN+SOC single point with band energies (8 atoms, 32 k-points, with a search for the band edges over many further k-points): 10 s on 16 vCPUs (AMD EPYC).", "Together these used 4.5 vCPU-minutes."]}}